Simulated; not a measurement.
{"formula": "Zr3TiO", "space_group": "Pm-3m", "property": "surface energy and work function", "of": {"face": "(1 1 1)", "termination": "half a plane of O, with Zr3Ti at 1.29 Å beneath it as cut"}, "method": {"name": "r²SCAN on a slab", "program": "dft", "known_error": "In our r²SCAN tests, work functions were 0.2 eV too low on average and up to 0.7 (37 faces of 16 crystals), and five elements' mean surface energies within 21% of measurement; compounds' are untested."}, "notes": ["The surface stress is rough: in our test on one face of a metal, it went from 0.8 to 1.9 N/m with the mesh and the thickness.", "The cut leaves half of one plane on each side, and a face that ends in a whole plane can have very different values.", "The cut breaks 17.3 Zr–Ti (3.17 Å), 17.3 Zr–Zr (3.17 Å) and 8.6 Zr–O (2.24 Å) bonds per nm², for the two new faces together.", "The slab is bare and stoichiometric. A learned potential (PET-OMat) chose its cut and starting positions, from which r²SCAN relaxed it. A reconstruction may have been missed, and no other thickness was tried."], "values": {"surface_energy_J_per_m2": 1.88, "work_function_eV": 4.23, "tensile_surface_stress_averaged_over_directions_N_per_m": 1.1, "outer_atoms_move_out_from_slab_middle_A": {"O": -0.28}}, "structure": {"cell": {"a": 4.476}, "sites": [["Zr", "3c", 0, 0.5, 0.5], ["Ti", "1a", 0, 0, 0], ["O", "1b", 0.5, 0.5, 0.5]], "relaxed_in": "r²SCAN", "starting_structure": "a calculated one from the Alexandria database", "slab": {"atoms": 60, "thickness_A": 15.5, "surface_cell": {"a": 6.33, "b": 10.96, "gamma": 90.0}}}, "ground_state": {"method": "r²SCAN", "program": "dft", "energy_above_hull_meV_per_atom": 77, "magnetic_order": "none"}, "notes_on_the_results": {"notes": ["Another cut of this face gives 1.87 J/m², as the mean of its two sides."]}, "run_times": {"this_property": ["The learned potential PET-OMat, first guess at the structure, which DFT may not use (5 atoms): 10 s on 4 vCPUs (AMD EPYC).", "The learned potential PET-OMat, screening and relaxations of candidate slabs, 3 runs (at most 112 atoms): from 41 s (1 face) to 2.1 min (7 faces) on 16 vCPUs (AMD EPYC), summing to 3.8 min.", "r²SCAN relaxation in a fixed cell, 2 runs (cell with vacuum): 44 s (15 atoms, 81 k-points, 5 steps) and 48 s (30 atoms, 36 k-points, 6 steps) on 4 vCPUs.", "r²SCAN single point, 4 runs: from 14 s (5 atoms, 2,535 k-points) to 2.0 min (30 atoms, 81 k-points, cell with vacuum) on 4 vCPUs, summing to 3.3 min.", "r²SCAN relaxation in a fixed cell, 3 runs (cell with vacuum): from 65 s (25 atoms, 54 k-points, 5 steps) to 99 s (60 atoms, 24 k-points, 8 steps) on 16 vCPUs, summing to 4.2 min.", "r²SCAN single point, 2 runs (25 atoms, 117 k-points, cell with vacuum): 51 to 81 s each on 16 vCPUs (Intel Xeon).", "r²SCAN single point, 2 runs: 72 s (5 atoms, 2,457 k-points) and 81 s (10 atoms, 1,170 k-points) on 4 vCPUs.", "r²SCAN single point (60 atoms, 45 k-points, cell with vacuum): 5 s on one H100 GPU.", "Together these used 3.2 vCPU-hours and 5 s of an H100.", "These runs were for 5 cuts of its faces together."]}}